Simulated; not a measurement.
{"formula": "MgTiPt2Bi2", "space_group": "I-42d", "property": "plasma frequency and Fermi velocity", "method": {"name": "r²SCAN", "program": "The DFT code and BoltzTraP2 26.3.1", "known_error": "In our tests on 28 metals, its plasma frequencies missed the measured ones by 13% in the median and were mostly too high, most of all in the magnets Fe and FeSn, at 1.7 and 2.6 times the measured."}, "notes": ["BoltzTraP2 interpolated the bands from 528 irreducible k-points. The sums over the Fermi surface are at 300 K, without spin–orbit coupling. The plasma frequency is Drude's, unscreened. All electrons are taken to have one mean free path λ, which isn't calculated. Correlations that make electrons heavier are left out."], "caution": "Some of these results are doubtful; see the notes after them.", "values": {"plasma_frequency_eV": 0.33, "rms_fermi_velocity_1e5_m_per_s": 1.88, "resistivity_times_mean_free_path_1e-16_ohm_m2": 943, "lowest_plasma_frequency_eV": 0.31, "highest_plasma_frequency_eV": 0.35, "resistivity_times_mean_free_path_along_best_axis_1e-16_ohm_m2": 786, "resistivity_times_mean_free_path_along_worst_axis_1e-16_ohm_m2": null}, "structure": {"cell": {"a": 6.382, "c": 12.836}, "sites": [["Mg", "4a", 0, 0, 0], ["Ti", "4b", 0, 0, 0.5], ["Pt", "8d", 0.2745, 0.25, 0.125], ["Bi", "8c", 0, 0, 0.2423]], "relaxed_in": "r²SCAN", "starting_structure": "a calculated one from the Open Quantum Materials Database"}, "ground_state": {"method": "r²SCAN", "program": "dft", "energy_above_hull_meV_per_atom": 4, "magnetic_order": "none"}, "notes_on_the_results": {"notes": ["The plasma frequency is 0.31 eV in the ab plane and 0.35 along c, with a root mean square of 0.33. On their own k-mesh, these sums have 0.025 states per eV and atom at the Fermi level.", "The resistivity times λ is 1000 × 10⁻¹⁶ Ω m² in the ab plane and 786 along c, with a harmonic mean of 943. A product of over 999 isn't given as a value, since it is only rough, and the k-mesh's noise can make it far too low.", "In this method it has few carriers, whose number rests on a slight overlap of the bands, so these figures are only rough.", "The remaining notes are on the crystal's structure and ground state.", "The ground state's bands, in r²SCAN, touch or overlap only slightly, and that functional can close a real gap."]}, "run_times": {"this_property": ["r²SCAN single point with band energies (12 atoms, 5×5×5 k-mesh, bands at 38 k-points): 21 s on 4 vCPUs (AMD EPYC).", "r²SCAN single point with band energies, 6 runs (12 atoms, 5×5×5 k-mesh): from 14 s (bands at 183 k-points) to 43 s (bands at 320 k-points) on 16 vCPUs, summing to 2.9 min.", "BoltzTraP2, band interpolation and Boltzmann transport, 4 runs (12 atoms, 4 bands): from 2 s (183 irreducible k-points) to 4 s (528 irreducible k-points) on 4 vCPUs, summing to 12 s.", "Together these used 49 vCPU-minutes."]}}